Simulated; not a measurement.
{"formula": "NaErS2", "space_group": "R-3m", "property": "orbital make-up of the electronic states", "method": {"name": "r²SCAN, with Löwdin's projections of the states", "program": "our DFT code", "known_error": "In our tests on 61 crystals, our DFT code and VASP agreed within 0.05 eV on a centre and 1 point on a share nine times in ten, but another choice of orbitals often changes a share by 10 to 60% of itself, and typically moves a centre by 0.1 eV, or by 0.3 for an early metal's d and 0.7 for a metal's p."}, "notes": ["Our DFT code projects the states on free atoms' orbitals, made orthogonal by Löwdin's method, and our own script averages over energy, so counts and shares are approximate.", "A shell's centre is the mean energy of the middle 80% of its filled states, over all its element's atoms, and its marks are the means around their 10% and 90% points. Its count includes its share of the bonds, so a formally empty shell has one too.", "Energies are from the valence-band top, and states are counted down to −17 eV. A shell may have gaps between its marks, so its centre is a mean and needn't be a level. Weight in a distant band can pull a mark far out, and the centre too.", "The shares of the highest filled and the lowest empty state are means over any states that are degenerate with them. Those within 0.3 eV can differ, since a flatter band nearby can outweigh that state.", "The rest of the states lies in shells that aren't named, such as most elements' outer s, or in no orbital, as between the atoms. Most metals' empty p shells aren't projected on, so their neighbours' counts and shares take in part of that weight.", "The d shell of Er is wide enough to take in part of the neighbours' states, so its weight in the filled states can be too high.", "The remaining notes are on the crystal's structure and ground state.", "Er is calculated as trivalent, with its 4f electrons held in the core, so their moment and levels are left out. Its PAW file is pslibrary's, regenerated with an added f projector that was set by agreement with VASP.", "The gap in r²SCAN is usually too narrow, but the 4f levels that are left out, above all Pr's and Tb's, can really lie inside a wide gap, and make the real one narrower still."], "caution": "The crystal's structure or ground state is in some doubt; see the notes after the results.", "structure": {"cell": {"a": 3.931, "c": 19.821}, "sites": [["Na", "3a", 0, 0, 0], ["Er", "3b", 0, 0, 0.5], ["S", "6c", 0, 0, 0.2421]], "relaxed_in": "r²SCAN", "starting_structure": "a measured one from the Crystallography Open Database"}, "values": {"filled_shells": {"Er 5d": {"electrons_per_atom": 1.8, "centre_eV": null, "lower_mark_eV": null, "upper_mark_eV": -1.2}, "S 3p": {"electrons_per_atom": 4.9, "centre_eV": -1.61, "lower_mark_eV": -2.9, "upper_mark_eV": -0.6}}, "shares_within_0.3_eV_of_the_valence_band_top_percent": {"S 3p": 97, "Er 5d": 2, "the rest": 2}, "shares_within_0.3_eV_of_the_conduction_band_bottom_percent": {"Er 5d": 78, "S 3p": 9, "the rest": 13}, "shares_of_the_highest_filled_state_percent": {"S 3p": 99, "the rest": 1}, "shares_of_the_lowest_empty_state_percent": {"Er 5d": 79, "S 3p": 8, "the rest": 13}}, "ground_state": {"method": "r²SCAN", "program": "our DFT code", "energy_above_hull_meV_per_atom": 0, "magnetic_order_without_4f_moments": "none"}, "notes_on_the_results": {"notes": ["Part of Er 5d lies far down, among the s bands, which pull its lower mark down to −11.3 eV, and can pull its centre too, which comes out at −3.15 eV, so neither is given as a value.", "The remaining notes are on the crystal's structure and ground state.", "Learned potentials relaxed some other structures of this formula and put them higher, and DFT didn't calculate them, so one may still be lower."]}, "run_times": {"this_property": ["Our DFT code, r²SCAN single point with density of states (4 atoms, 8×8×8 k-mesh, 17×17×17 k-mesh for the density of states): 18 s on 4 vCPUs (AMD EPYC)."]}}